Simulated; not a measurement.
{"formula": "CmSeCl", "space_group": "Pnma", "property": "refractive index and optical absorption", "method": {"name": "r²SCAN by independent particles, moved to HSE06's gap, without excitons, local fields, phonons or spin–orbit coupling", "program": "dft", "known_error": "We have no test on magnets, and in our tests on 54 other crystals with direct gaps over 1.2 eV, it missed the refractive index measured below the gap by 3% on average."}, "notes": ["In a magnet one shift for all transitions is crude, and those within an ion's own shell, which colour many such crystals, are missing. If p, d or f levels of Cm form a band edge, spin–orbit coupling mixes them, which can brighten a weak or forbidden transition, though not one that parity forbids. r²SCAN misplaces the f levels of Cm, so the transitions from or to them are unreliable.", "The onsets share the error of HSE06's gap. We have no test on such magnets, and in our tests on four magnetic dioxides of actinides HSE06 missed the measured gap by 0.3 eV on average.", "The remaining notes are on the crystal's structure and ground state.", "Nearly all the compounds of Cm from which the hull is built are copies of like elements' compounds, so a missing competing phase is likelier than usual.", "The gap in r²SCAN is typically 20 to 30% too narrow, by our tests.", "With spin–orbit coupling a gap in r²SCAN is usually too narrow, so it needn't be nearer the real one than the gap without.", "r²SCAN can choose the wrong magnetic order, or give one to a crystal that really has none."], "caution": "Some of these results are doubtful; see the notes after them.", "values": {"refractive_index_at_long_wavelengths": 2.6, "electronic_permittivity": 6.77, "refractive_index_at_589_nm": 2.81, "refractive_index_at_589_nm_by_polarisation": {"along a": 2.83, "along b": 2.86, "along c": 2.73}, "birefringence_at_long_wavelengths": 0.089, "birefringence_at_589_nm": 0.13, "abbe_number": null, "onset_of_direct_absorption_at_1_per_μm_eV": 2.71, "onset_above_band_gap_eV": 0.51, "onset_of_direct_absorption_at_10_per_μm_eV": 2.97, "direct_absorption_at_589_nm_per_μm": 0, "efficiency_of_an_ideal_solar_cell_0.5_μm_thick_by_direct_absorption_percent": 7.3}, "structure": {"cell": {"a": 7.493, "b": 4.221, "c": 8.955}, "sites": [["Cm", "4c", 0.2414, 0.25, 0.1337], ["Se", "4c", 0.0398, 0.25, 0.8311], ["Cl", "4c", 0.1367, 0.25, 0.4406]], "relaxed_in": "r²SCAN", "starting_structure": "a guess, made by putting other elements into another crystal's structure, with its cell estimated from like compounds, by learned potentials and a fit to DFT's volumes"}, "ground_state": {"method": "r²SCAN", "program": "dft", "energy_above_hull_meV_per_atom": 29, "magnetic_order": "antiferromagnetic"}, "notes_on_the_results": {"notes": ["Every transition is moved up by 0.45 eV, which makes the least direct gap 2.21 eV, as in HSE06. That is also its band gap.", "The transition across r²SCAN's least direct gap is forbidden or nearly so: its Kane energy 2|p|²/m is under 0.01 eV. The first transition at that point whose mean Kane energy is 1 eV or more lies 0.84 eV higher.", "Direct absorption that is under 1 per μm, but can still matter in a thick piece, begins at the least direct gap of 2.21 eV.", "The polarisations' onsets lie close together: their spread, from where one reaches 1 per μm to where all do, is 0.04 eV.", "Up to 9 eV, the mean ε₂, smoothed by 0.1 eV, has peaks of 4.1 at 3.3 eV and 10 at 5.8 eV.", "The mean index rises by 0.2321 from 656 to 486 nm, for an Abbe number of 7.8, which doesn't count, since the crystal absorbs at or near those wavelengths.", "Sunlight (AM1.5G) offers 10.5 mA/cm² above the band gap of 2.21 eV, of which a film 500 nm thick on a mirror, with no reflection at its front, absorbs 4.2. With only the radiative loss of a perfect absorber with that gap, a film's efficiency would be 7.3%.", "The order of its spins splits polarisations that the given structure makes alike, so the spread of the onsets is unsure, and the birefringence may owe something to that order.", "Spin–orbit coupling, which is left out, narrows the band gap by an estimated 0.12 eV, and may move the onsets by as much. The absorption at 589 nm could then be much stronger.", "The remaining notes are on the crystal's structure and ground state.", "Another structure of this formula, one built by analogy with a form of NdSeCl, in space group Pnma too but with its atoms arranged differently, lies 28 meV per atom below the crystal.", "The ground state's band edges weren't searched for again with spin–orbit coupling, so its gap with that may be too wide."]}, "run_times": {"this_property": ["HSE06 single point with band energies (24 atoms, 3×3×3 k-mesh, bands at 7 k-points, spin-polarised): 17 min on 32 vCPUs (Intel Xeon).", "PBEsol+U single point (24 atoms, 4 k-points, spin-polarised): 31 s on 4 vCPUs (Intel Xeon).", "HSE06 single point (24 atoms, 3×3×3 k-mesh, spin-polarised): 6.6 min on 32 vCPUs (Intel Xeon).", "r²SCAN single point with independent-particle optics, 2 runs (24 atoms, 72 k-points, spin-polarised): 87 s (1 k-point for the optics, 137 empty bands) and 91 min (201 empty bands, k·p interpolation between the k-points) on 16 vCPUs (Intel Xeon).", "Together these used 37 vCPU-hours."]}}